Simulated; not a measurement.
{"title": "Selective deposition: binding and first reactions of MoCl₅ [molybdenum pentachloride] on α-cristobalite SiO₂(101) with 4.9 Cl per nm²", "notation": "A star marks what is bound to the surface.", "series": [{"series": "Selective deposition: MoCl₅ [molybdenum pentachloride] on each surface", "what_changes": "the surface"}, {"series": "Selective deposition: each precursor on α-cristobalite SiO₂(101) with 4.9 Cl per nm²", "what_changes": "the precursor"}], "method": {"slab": "The slab was cut from the bulk crystal, with two sheets of tetrahedra. Its lowest layers are held at the bulk's places, and their cut bonds are capped with H. Its top was annealed with the learned potential PET-MAD-S 1.6, and r²SCAN+rVV10 then chose among several forms. For this record DFT relaxed all but the 40 held atoms of the slab's 104 (Si₃₂H₈O₅₆Cl₈), in a periodic cell of 12.86 by 12.86 Å at 99° (1.63 nm²) that is 27.5 Å high.", "dft": "Plane-wave PAW DFT, with a cutoff of 540 eV (around which the plane waves fade out), the Γ point alone, Gaussian smearing of 0.01 eV and a dipole correction. Each gas is one molecule in a box, at the same cutoff. Structures were converged on r²SCAN+rVV10's own forces, to 0.03 eV/Å unless a doubt says otherwise, by our optimiser, in which a learned potential only chooses the next point. Each energy is then a single point with a search for lower electronic states, magnetic ones included. The values in HSE06-D3(BJ), optB88-vdW and rev-vdW-DF2 are such single points on r²SCAN+rVV10's structures, and not those methods' own minima or saddles. ωB97M-V was run only where r²SCAN+rVV10 gives the slab a gap of over 1.2 eV in all the states concerned.", "search_for_poses": "Poses of the whole molecule were proposed by the learned potential PET-MAD-S 1.6.0 and another learned potential, from 208 starts and by brief heating. DFT relaxed 6 of the lowest. The bound state is the lowest that stayed whole, of those and of the reactions' own starts, and a lower one may exist.", "search_for_reactions": "The sorts of reaction were chosen by rule, from the molecule's groups and the face's sites. Each was searched with the potential PET-MAD (PET-MAD-S 1.6, learned from r²SCAN without spin), with D3(BJ) added, from many docked starts at a few sites of each kind and from the lowest poses, by climbing from half-made bonds and by driving them. A second search with a learned potential proposed further paths. DFT followed the likeliest paths of the likeliest sorts, going by their tops and by how firmly their products are held. A product is its own path's, and a lower one may lie at another site. A saddle has a negative curvature in DFT, and was followed down on both sides. No barrier was searched for between the gas, the bound state and a path's own start. A lower path, or another reaction altogether, may exist.", "warnings": "The optimiser's points go through the program's interface for dynamics, which can warn of a trajectory's energy whenever the search jumps to an unrelated structure. A real change of electronic state at a given structure shows against its single point, and is then listed as a doubt.", "states": "All of these are r²SCAN+rVV10's, unless a key names another method. An atom's number is its place in the cell, and a bonded neighbour is any atom within about 1.3 times the sum of the covalent radii, which at a saddle can be a mere contact. Energies count from the surface before the step, with any arriving gas far away. An imaginary wavenumber is from DFT's curvature along a direction that the optimiser's model gave, so its size is a lower limit. Atoms' moments are Hirshfeld's. A slab's gap and edges are those of the whole thin slab at its k-points, surface states and underside included, so they aren't the material's own. Where a molecule has no bound empty level, its LUMO is a state of its box. The dipole is the whole cell's, and is positive where its positive end is on top. Lists of vibrations hold the other atoms still, and so can give a smaller imaginary one. Positions are those of the molecule and the atoms that hold it, with the vacuum along +z."}, "known_errors": ["This method's transition states missed our check against measurements: r²SCAN+rVV10 put 18 of 19, mostly of small molecules on silicon and metals, lower against the gas than experiments do, and was off by 0.38 eV on average (76% of their mean size, or 3.7 decades in a rate at 250 °C), and rev-vdW-DF2 by 0.30 eV (59%). A second check judged r²SCAN+rVV10's mean errors by pass marks that we fixed beforehand. Its measurements are mostly of small molecules, and its desorptions mostly of weakly bound ones, near 200 K. The 55 free-energy barriers to desorption from metals were 22% off, mostly too high, which passes, but is no better than guessing one value for all (rev-vdW-DF2 was 30% off, mostly too low, and misses). Without Au and Ag r²SCAN+rVV10's error is 32%, which would miss. The 31 on bare oxides and graphite were 18% off, which passes (rev-vdW-DF2 was 29% off, and misses). The 20 prefactors of desorption were 1.5 decades off, mostly too high, which only just passes, but is no better than guessing one value for all. The 16 free-energy barriers to a first reaction on metals were 26% off, mostly too low, which misses (rev-vdW-DF2 was 26% off, mostly too low, and misses). The 14 free-energy barriers to a layer's decomposition on metals were 51% off, mostly too high, which misses, and is no better than guessing one value for all (rev-vdW-DF2 was 50% off, and misses). The worst was four times too high, in a perfect layer that left its fragments no free site, and 3 more layers gave no value. The 10 chances that a precursor reacts at a collision were 4.2 decades off, too high in 8, which misses, and is no better than guessing one value for all (rev-vdW-DF2 was 4.0 decades off, too high in 8, and misses). About half of those references are our estimates from the dose that saturates a face, whereas the calculation is for its best site. The 12 chances that H₂ or CH₄ reacts at a collision with a metal were 1.6 decades off, too high in 12, which passes (rev-vdW-DF2 was 1.0 decades off, too high in 10, and passes). The 43 full layers' densities were 27% off, which misses. On metals the outcome was right for 42 of 43 molecules that react on heating, and 18 of 27 that leave whole, which misses. Another 5 of its slowest cases hadn't ended. No rate was checked for a precursor of Mo, Ru or Hf, on a native oxide, or for any precursor on a layer.", "In r²SCAN+rVV10, 39 bound states moved by 0.02 eV on average (1% of the binding), and by 0.2 eV at most. The tops of 34 fastest reactions moved by 0.11 eV (11% of the barrier): four were lower by 0.1 to 0.5 eV, and three were higher, the worst by 0.8 and 1.2 eV. Once a slower reaction's top fell by 0.5 eV, which made it the fastest. Both searches share their potentials and their rules for sites, so they can miss the same path.", "Outside the rates, energies are electronic ones, extrapolated to no smearing, with no zero-point, thermal or entropy terms and no spin–orbit coupling. They hold for this slab and coverage, and the slab's size wasn't varied for this case.", "The face is one ideal slab, without steps, defects or impurities other than any that its description names, and it carries one such molecule in each cell.", "These are calculated steps on ideal slabs, and no forecast of whether or where a film grows, even where the methods agree. A rule that we built on such steps called 22 of 50 published cases of selective deposition rightly (44%), where always saying “no selectivity” gets 25."], "binding": {"value": {"quantity": "adsorption energy, which is negative where it binds. With its sign turned it's the barrier to desorption, if none lies in the way of adsorption", "eV": {"r²SCAN+rVV10": -0.39, "HSE06-D3(BJ)": -0.54, "optB88-vdW": -0.53, "rev-vdW-DF2": -0.32}, "agreement": "The slab's 4 methods with dispersion agree on the sign, and span 0.22 eV, or 56% of r²SCAN+rVV10's value."}, "relaxed_poses_above_the_lowest_in_r²SCAN+rVV10_eV": "0.00, 0.00 (it reacted), 0.00, 0.00, 0.00, 0.00. These are the relaxations' own energies, before any search for a lower magnetic state.", "held_by": "no bond or hydrogen bond, going by distances", "shortest_distances_Å": {"its Mo to the face's Cl": 3.36}, "states": {"the surface alone": {"bonded_neighbours_Å": {"Si82": "O86 1.61, O80 1.61, O58 1.62, Cl102 2.01", "Cl97": "Si73 2.02"}, "bader_charges_e": {"Si82": 3.3, "Cl97": -0.78}, "gap_eV": {"r²SCAN+rVV10": 6.78, "HSE06-D3(BJ)": 7.74}, "band_edges_from_the_vacuum_eV": {"r²SCAN+rVV10": {"highest_filled": -8.57, "lowest_empty": -1.79}, "HSE06-D3(BJ)": {"highest_filled": -9.26, "lowest_empty": -1.52}}, "dipole_e_Å": -0.64}, "the free molecule": {"bonded_neighbours_Å": {"Mo105": "Cl110 2.22, Cl109 2.24, Cl106 2.24, Cl108 2.31, Cl107 2.31", "Cl106": "Mo105 2.24"}, "bader_charges_e": {"Mo105": 2.08, "Cl106": -0.39}, "moments_muB": {"molecule": 1.0, "Mo105": 0.79}, "homo_lumo_gap_eV": {"r²SCAN+rVV10": 0.49, "HSE06-D3(BJ)": 1.66}}, "the bound molecule": {"bonded_neighbours_Å": {"Si82": "O86 1.61, O80 1.61, O58 1.62, Cl102 2.02", "Cl97": "Si73 2.03", "Mo105": "Cl110 2.18, Cl106 2.28, Cl109 2.28, Cl108 2.29, Cl107 2.29", "Cl106": "Mo105 2.28"}, "bader_charges_e": {"Si82": 3.3, "Cl97": -0.78, "Mo105": 2.06, "Cl106": -0.43, "sum over the atoms from the gas": -0.01}, "moments_muB": {"cell": 1.0, "Mo105": 0.81}, "gap_eV": {"r²SCAN+rVV10": 0.78, "HSE06-D3(BJ)": 1.97}, "dipole_e_Å": -0.45}}, "vibrations": {"method": "r²SCAN+rVV10, harmonic, with imaginary wavenumbers written as negative", "moving_atoms": "Cl5Mo", "zero_point_energy_less_the_reactants_eV": 0.02, "wavenumbers_per_cm": [464, 404, 396, 385, 319, 205, 176, 174, 150, 126, 119, 67, 55, 51, 30, 28, 16, 8]}, "positions_Å": "O58 3.72 1.53 11.76; Si73 5.09 7.33 12.28; O80 2.30 3.61 12.38; Si82 3.58 2.73 12.83; O86 4.90 3.65 12.84; Cl97 5.14 8.14 14.14; Cl102 3.31 1.98 14.68; Mo105 3.86 6.72 16.90; Cl106 3.13 5.42 15.17; Cl107 2.26 8.20 16.22; Cl108 5.88 5.69 16.61; Cl109 5.05 8.55 17.56; Cl110 3.04 5.83 18.72"}, "reactions": [{"sort": "a reaction in which the face's Si–Cl bond parts", "equation": "MoCl₅ → MoCl₅, which only trades Cl with the face, and is left with no bond to it", "reacting_bonds": {"where_the_path's_search_began": "as in a pose that reacted while it was relaxed", "bonds_to_form": ["Cl108–Si76"], "bonds_to_break": ["Si76–Cl100"], "pairs_that_the_search_drew_together": ["Mo105–Cl100"], "bonds_free_to_break_or_stay": ["Mo105–Cl108"]}, "outcome": "One saddle was found on the path.", "doubts": ["Some of these results are doubtful; see the notes after them."], "clusters": "A value “on a cluster” is the slab's in HSE06-D3(BJ), plus the named method's less HSE06-D3(BJ)'s on H3Cl6MoO3Si, which is cut from each structure around the reacting atoms, with H on its 3 cut bonds. A gas is its own cluster. Those runs are the DFT code's, all-electron and scalar-relativistic, with the functionals in x2c-TZVPPall with added diffuse functions, and with no counterpoise correction. CCSD(T) is on restricted Hartree–Fock orbitals, with a frozen core and frozen natural orbitals, in x2c-TZVPPall, and MP2 adds the step to x2c-QZVPPall with diffuse functions, without extrapolating. Whatever the cluster leaves out, such as most of a molecule's binding by dispersion, stays the hybrid's. As a test of the cut, the change from r²SCAN+rVV10 to HSE06-D3(BJ) in the barrier differs by 0.00 eV between cluster and slab, or 0% of that value.", "values": [{"quantity": "barrier, from the bound molecule to the highest saddle", "eV": {"r²SCAN+rVV10": 1.39, "HSE06-D3(BJ)": 1.46, "optB88-vdW": 1.35, "rev-vdW-DF2": 1.32}, "agreement": "The slab's 4 methods with dispersion span 0.14 eV, or 10% of r²SCAN+rVV10's value."}, {"quantity": "energy of the highest saddle, from the reactants apart", "eV": {"r²SCAN+rVV10": 1.0, "CCSD(T) on a cluster": 1.03, "HSE06-D3(BJ)": 0.92, "optB88-vdW": 0.82, "rev-vdW-DF2": 1.01, "ωB97M-V on a cluster": 0.95}, "agreement": "The slab's 4 methods with dispersion agree on the sign, and span 0.19 eV, or 19% of r²SCAN+rVV10's value."}, {"quantity": "reaction energy with all the products on the surface, from the reactants apart", "eV": {"r²SCAN+rVV10": -0.37, "CCSD(T) on a cluster": -0.51, "HSE06-D3(BJ)": -0.54, "optB88-vdW": -0.53, "rev-vdW-DF2": -0.35, "ωB97M-V on a cluster": -0.52}, "agreement": "The slab's 4 methods with dispersion agree on the sign, and span 0.19 eV, or 51% of r²SCAN+rVV10's value."}], "notes": ["Where two minima follow each other on the path, the saddle between them wasn't located. They can differ in conformation or in bonding."], "states": [{"state": "the path's start", "is": "a minimum", "energy_eV": -0.39, "lengths_Å": {"Cl108–Si76": 5.41, "Si76–Cl100": 2.03, "Mo105–Cl100": 3.36, "Mo105–Cl108": 2.28}, "bonded_neighbours_Å": {"Si76": "O70 1.61, O65 1.61, O52 1.61, Cl100 2.03", "Cl100": "Si76 2.03", "Mo105": "Cl109 2.18, Cl110 2.28, Cl108 2.28, Cl107 2.29, Cl106 2.29", "Cl108": "Mo105 2.28"}, "bader_charges_e": {"Si76": 3.3, "Cl100": -0.78, "Mo105": 2.06, "Cl108": -0.43, "sum over the atoms from the gas": -0.01}, "moments_muB": {"cell": 1.0, "Mo105": 0.81}, "gap_eV": {"r²SCAN+rVV10": 0.79, "HSE06-D3(BJ)": 1.98}, "dipole_e_Å": -0.45}, {"state": "intermediate 1", "is": "a minimum", "energy_eV": -0.31, "lengths_Å": {"Cl108–Si76": 4.09, "Si76–Cl100": 2.05, "Mo105–Cl100": 3.04, "Mo105–Cl108": 2.31}}, {"state": "the saddle", "is": "a saddle", "energy_eV": 1.0, "lengths_Å": {"Cl108–Si76": 2.24, "Si76–Cl100": 2.82, "Mo105–Cl100": 2.38, "Mo105–Cl108": 2.59}, "angles_deg": {"Cl100–Si76–Cl108": 74, "Mo105–Cl108–Si76": 111}, "imaginary_wavenumber_per_cm": 122, "bonded_neighbours_Å": {"Si76": "O70 1.61, O52 1.62, O65 1.62, Cl108 2.24", "Cl100": "Mo105 2.38", "Mo105": "Cl109 2.24, Cl110 2.27, Cl106 2.27, Cl107 2.29, Cl100 2.38, Cl108 2.59", "Cl108": "Si76 2.24, Mo105 2.59"}, "bader_charges_e": {"Si76": 3.21, "Cl100": -0.55, "Mo105": 2.11, "Cl108": -0.68, "sum over the atoms from the gas": -0.19}, "moments_muB": {"cell": 1.0, "Mo105": 0.78, "Cl107": 0.11}, "gap_eV": {"r²SCAN+rVV10": 0.61, "HSE06-D3(BJ)": 1.75}, "dipole_e_Å": -0.78}, {"state": "the path's end", "is": "a minimum", "energy_eV": -0.37, "lengths_Å": {"Cl108–Si76": 2.02, "Si76–Cl100": 5.44, "Mo105–Cl100": 2.31, "Mo105–Cl108": 4.05}, "bonded_neighbours_Å": {"Si76": "O70 1.61, O52 1.61, O65 1.61, Cl108 2.02", "Cl100": "Mo105 2.31", "Mo105": "Cl106 2.22, Cl110 2.24, Cl109 2.24, Cl107 2.31, Cl100 2.31", "Cl108": "Si76 2.02"}, "bader_charges_e": {"Si76": 3.29, "Cl100": -0.46, "Mo105": 2.07, "Cl108": -0.78, "sum over the atoms from the gas": -0.33}, "moments_muB": {"cell": 1.0, "Mo105": 0.8}, "gap_eV": {"r²SCAN+rVV10": 0.5, "HSE06-D3(BJ)": 1.66}, "dipole_e_Å": -0.72}], "vibrations_at_its_top": {"method": "r²SCAN+rVV10, harmonic, with imaginary wavenumbers written as negative", "moving_atoms": "Cl6MoO2Si", "zero_point_energy_less_the_reactants_eV": 0.01, "wavenumbers_per_cm": [1093, 1052, 649, 569, 514, 408, 398, 386, 375, 369, 347, 319, 292, 239, 225, 217, 197, 177, 169, 165, 160, 118, 97, 82, 66, 58, 38, 25, 23, -100]}, "positions_Å": {"the saddle": "O52 13.24 2.08 11.71; O65 11.11 0.68 11.63; O70 13.53 -0.40 12.15; Si76 12.52 0.82 12.42; Cl100 13.19 2.52 14.57; Mo105 12.17 1.33 16.36; Cl106 14.01 0.01 16.41; Cl107 11.10 -0.08 17.82; Cl108 11.63 -0.10 14.26; Cl109 12.79 2.82 17.92; Cl110 10.19 2.29 15.80", "the path's end": "O52 13.17 2.12 11.33; O65 11.05 0.62 11.79; O70 13.45 -0.34 12.19; Si76 12.54 0.99 12.29; Cl100 12.35 1.52 17.70; Mo105 10.95 -0.30 17.37; Cl106 12.49 -1.40 16.21; Cl107 9.45 -2.03 17.18; Cl108 12.50 1.67 14.19; Cl109 10.81 -0.51 19.60; Cl110 9.49 1.05 16.34"}, "notes_on_the_results": {"doubts": ["Its product is a neutral MoCl₅ with no bond to the face, which could desorb. That wasn't calculated, so its rate isn't that of anything's staying, and leaves out any escape before that product falls back."]}}, {"sort": "scission of its Mo–Cl bond", "equation": "MoCl₅ → MoCl₄* + Cl*, opening one of the face's Si–O bonds", "reacting_bonds": {"where_the_path's_search_began": "with the molecule's Mo brought to an O atom bonded to two Si, and its Cl to a Si atom bonded to four O, across the bond between those", "bonds_to_form": ["Mo105–O85", "Cl106–Si61"], "bonds_to_break": ["Mo105–Cl106", "O85–Si61"]}, "outcome": "Three saddles were found on the path. Another proposed path has a saddle 0.20 eV lower in r²SCAN+rVV10, but was passed over, as its product was poorer or its other stages higher or not found.", "values": [{"quantity": "barrier, from the bound molecule to the highest saddle", "eV": {"r²SCAN+rVV10": 3.21, "HSE06-D3(BJ)": 3.29, "optB88-vdW": 3.21, "rev-vdW-DF2": 3.19}, "agreement": "The slab's 4 methods with dispersion span 0.10 eV, or 3% of r²SCAN+rVV10's value."}, {"quantity": "energy of the highest saddle, from the reactants apart", "eV": {"r²SCAN+rVV10": 2.81, "HSE06-D3(BJ)": 2.75, "optB88-vdW": 2.67, "rev-vdW-DF2": 2.88}, "agreement": "The slab's 4 methods with dispersion agree on the sign, and span 0.21 eV, or 7% of r²SCAN+rVV10's value."}, {"quantity": "reaction energy with all the products on the surface, from the reactants apart", "eV": {"r²SCAN+rVV10": 1.44, "HSE06-D3(BJ)": 1.23, "optB88-vdW": 1.35, "rev-vdW-DF2": 1.56}, "agreement": "The slab's 4 methods with dispersion agree on the sign, and span 0.33 eV, or 23% of r²SCAN+rVV10's value."}], "notes": ["Where two minima follow each other on the path, the saddle between them wasn't located. They can differ in conformation or in bonding."], "states": [{"state": "saddle 2", "is": "a saddle", "energy_eV": 2.81, "lengths_Å": {"Mo105–O85": 3.01, "Cl106–Si61": 2.15, "Mo105–Cl106": 4.24, "O85–Si61": 1.79}, "angles_deg": {"Cl106–Mo105–O85": 37, "Si61–O85–Mo105": 122, "Mo105–Cl106–Si61": 75, "O85–Si61–Cl106": 82}, "imaginary_wavenumber_per_cm": 38, "bonded_neighbours_Å": {"Si61": "O45 1.65, O72 1.66, O65 1.70, O85 1.79, Cl106 2.15", "O85": "Si81 1.59, Si61 1.79", "Mo105": "Cl110 2.21, Cl107 2.21, Cl108 2.21, Cl109 2.23, Cl101 2.65", "Cl106": "Si61 2.15"}, "bader_charges_e": {"Si61": 3.31, "O85": -1.64, "Mo105": 2.06, "Cl106": -0.77, "sum over the atoms from the gas": -0.07}, "moments_muB": {"cell": 1.0, "Mo105": 0.82, "Cl109": 0.11, "Cl108": 0.11}, "gap_eV": {"r²SCAN+rVV10": 0.51, "HSE06-D3(BJ)": 1.4}, "dipole_e_Å": 0.16, "other_bonds_since_the_reactants": "Cl101–Mo105 formed"}, {"state": "the path's end", "is": "a minimum", "energy_eV": 1.44, "lengths_Å": {"Mo105–O85": 1.83, "Cl106–Si61": 2.02, "Mo105–Cl106": 3.84, "O85–Si61": 3.57}, "bonded_neighbours_Å": {"Si61": "O72 1.61, O65 1.62, O45 1.62, Cl106 2.02", "O85": "Si81 1.64, Mo105 1.83", "Mo105": "O85 1.83, Cl109 2.24, Cl108 2.24, Cl107 2.31, Cl110 2.32", "Cl106": "Si61 2.02"}, "bader_charges_e": {"Si61": 3.29, "O85": -1.29, "Mo105": 2.22, "Cl106": -0.77, "sum over the atoms from the gas": -0.34}, "moments_muB": {"cell": 1.0, "Mo105": 0.77}, "gap_eV": {"r²SCAN+rVV10": 0.81, "HSE06-D3(BJ)": 2.0}, "dipole_e_Å": -0.83}]}], "rates": {"about": "Rates are by transition-state theory, from each named method's energies on r²SCAN+rVV10's structures, with a value for each temperature. The spread is the range of the methods' logarithms. rev-vdW-DF2 and optB88-vdW are close kin, so their agreement shows little. Gases are ideal, with their translation, rigid rotation, symmetry number and spin. Calculated vibrations are r²SCAN+rVV10's harmonic ones, of the whole molecule and of the surface's light atoms that it engages. A small imaginary one counts as real, and any under 50 cm⁻¹ is raised to that. Estimated vibrations come from a rule of ours, which turns a gas's rigid motions into soft vibrations and is fitted to calculated ones, so their prefactors are only typical ones. On 919 calculated states, most of them outside that fit, it misses the free energy's thermal part by 12% on average (about 13-fold in a rate at 280 °C), and by far more with bulky ligands, so it's shifted to match a like calculated state where there is one. Every site is taken to cover 0.2 nm², to match the calculated one, to ignore its neighbours and to trap each molecule that strikes it while it's empty. Desorption follows from that by detailed balance. “At once” marks a constant over kT/h, about 10¹³ s⁻¹, where this theory fails and no spread is given. A reaction's rate is how fast an unreacted site is converted for good, if that were its only reaction. A product can fall back until its by-product leaves, or until a further step uses it up, which is assumed to take a second. Only the time that a site spends unreacted is counted, so a rate can exceed that step's. The rate includes the wait for a molecule, so it can't exceed the collisions, and methods that all reach that limit may still differ on the barrier. Tunnelling, other conformers and a weakly bound molecule's free gliding are left out, so the spread isn't the whole error. These are single steps on an ideal face, and not rates of growth.", "celsius": [150, 250, 350, 450], "gas_pressure_Pa": 10, "log10_collisions_with_a_site_per_second": [4.2, 4.1, 4.1, 4.1], "the_whole_molecule": {"vibrations": "calculated", "entropy_of_adsorption_J_per_mol_K_at_250_C_and_1_bar": -172, "desorption": {"log10_rate_constant_per_second": {"r²SCAN+rVV10": ["at once", "at once", "at once", "at once"], "rev-vdW-DF2": ["at once", "at once", "at once", "at once"], "optB88-vdW": [11.9, 12.9, "at once", "at once"], "HSE06-D3(BJ)": [11.8, 12.8, "at once", "at once"]}}, "log10_share_of_sites_taken_if_it_did_not_react": {"r²SCAN+rVV10": [-9.4, -10.1, -10.6, -10.9], "rev-vdW-DF2": [-10.3, -10.9, -11.2, -11.4], "optB88-vdW": [-7.8, -8.8, -9.4, -9.9], "HSE06-D3(BJ)": [-7.6, -8.7, -9.3, -9.8], "spread": [2.7, 2.2, 1.9, 1.6]}}, "reactions": [{"equation": "MoCl₅ → MoCl₅, which only trades Cl with the face, and is left with no bond to it", "note": "By r²SCAN+rVV10 at 350 °C its product mostly falls back, so its rate rests on the assumed further step, and would be higher if that is quicker.", "vibrations": "calculated", "over_its_transition_state_from_the_bound_molecule": {"log10_prefactor_per_second_at_250_C": 11.7, "arrhenius_activation_energy_eV_at_250_C": {"r²SCAN+rVV10": 1.38, "rev-vdW-DF2": 1.32, "optB88-vdW": 1.34, "HSE06-D3(BJ)": 1.45}, "log10_rate_constant_per_second": {"r²SCAN+rVV10": [-4.8, -1.6, 0.5, 2.0], "rev-vdW-DF2": [-4.0, -1.0, 1.0, 2.5], "optB88-vdW": [-4.3, -1.2, 0.8, 2.3], "HSE06-D3(BJ)": [-5.6, -2.3, -0.1, 1.6], "spread": [1.6, 1.3, 1.1, 0.9]}}, "log10_reverse_rate_constant_per_second": {"r²SCAN+rVV10": [-4.9, -1.8, 0.4, 1.9], "rev-vdW-DF2": [-4.7, -1.6, 0.5, 2.0], "optB88-vdW": [-4.5, -1.5, 0.6, 2.1], "HSE06-D3(BJ)": [-5.8, -2.5, -0.3, 1.3], "spread": [1.3, 1.0, 0.9, 0.8]}, "log10_rate_of_first_reaching_its_product_per_site_per_second": {"r²SCAN+rVV10": [-14.2, -11.8, -10.1, -8.8], "rev-vdW-DF2": [-14.3, -11.8, -10.1, -8.9], "optB88-vdW": [-12.0, -10.0, -8.6, -7.6], "HSE06-D3(BJ)": [-13.2, -11.0, -9.4, -8.3], "spread": [2.3, 1.8, 1.5, 1.3]}, "log10_rate_per_site_per_second_if_it_were_the_only_reaction": {"r²SCAN+rVV10": [-14.2, -11.8, -10.6, -10.7], "rev-vdW-DF2": [-14.3, -11.9, -10.8, -10.9], "optB88-vdW": [-12.0, -10.0, -9.3, -9.7], "HSE06-D3(BJ)": [-13.2, -11.0, -9.6, -9.6], "spread": [2.3, 1.9, 1.5, 1.3]}}, {"equation": "MoCl₅ → MoCl₄* + Cl*, opening one of the face's Si–O bonds", "note": "By r²SCAN+rVV10 at 350 °C its product mostly falls back, so its rate rests on the assumed further step, and would be higher if that is quicker.", "vibrations": "calculated and estimated", "over_its_transition_state_from_the_bound_molecule": {"log10_prefactor_per_second_at_250_C": 11.7, "log10_rate_constant_per_second": {"r²SCAN+rVV10": [-26.4, -19.1, -14.2, -10.6], "rev-vdW-DF2": [-26.2, -19.0, -14.1, -10.5], "optB88-vdW": [-26.4, -19.1, -14.2, -10.6], "HSE06-D3(BJ)": [-27.4, -19.9, -14.8, -11.2], "spread": [1.2, 0.9, 0.7, 0.7]}}, "log10_rate_per_site_per_second_if_it_were_the_only_reaction": {"r²SCAN+rVV10": [-35.8, -29.2, -25.3, -23.4], "rev-vdW-DF2": [-36.6, -29.9, -26.2, -24.2], "optB88-vdW": [-34.1, -27.9, -24.4, -22.7], "HSE06-D3(BJ)": [-35.0, -28.6, -24.2, -21.9], "spread": [2.5, 2.0, 2.0, 2.3]}}]}, "run_times": ["placing of the adsorbate's starts, by geometry alone: 3 s on 4 vCPUs (AMD EPYC).", "relaxations with a learned potential, and not DFT, 2 runs (110 atoms): 2 to 49 s each on one shared H100.", "anneals by molecular dynamics, and relaxations with a learned potential, and not DFT, 3 runs (110 atoms): 50 to 58 s each on one shared H100.", "search for poses with the learned potential PET-MAD-S 1.6.0 and D3 (110 atoms): 912 s on 16 vCPUs (AMD EPYC).", "r²SCAN+rVV10 relaxation, with the learned potential PET-MAD choosing the steps, 11 runs (104 to 110 atoms): 54 to 440 s each on 16 vCPUs (AMD EPYC, Intel Xeon).", "r²SCAN+rVV10 single point, with a search for lower electronic states, 18 runs (104 to 110 atoms): 53 to 568 s each on 16 vCPUs (AMD EPYC, Intel Xeon).", "r²SCAN+rVV10 relaxation of a molecule in the DFT code, with the learned potential PET-MAD choosing the steps (6 atoms): 104 s on 8 vCPUs (AMD EPYC).", "r²SCAN+rVV10 single point of a molecule in the DFT code, with a search for lower electronic states (6 atoms): 59 s on 8 vCPUs (AMD EPYC).", "search for the step's paths with the learned potential PET-MAD and D3(BJ) (110 atoms): 6,069 s on 16 vCPUs (AMD EPYC).", "first guesses at the step's saddles with the learned potential PET-MAD and D3(BJ) (110 atoms): 257 s on 16 vCPUs (Intel Xeon).", "searches for saddles and their ends with a learned potential, and not DFT, 3 runs (110 atoms): 24 to 253 s each on one shared H100.", "turning groups about their bonds, with no energies: 2 s on 4 vCPUs (AMD EPYC).", "checks of the proposed structures with the learned potential PET-MAD and D3(BJ) (110 atoms): 71 s on 8 vCPUs (Intel Xeon).", "r²SCAN+rVV10 search for saddles and their ends in the DFT code, with the learned potential PET-MAD choosing the steps, 2 runs (110 atoms): 2,743 to 4,253 s each on 32 vCPUs (AMD EPYC, Intel Xeon).", "rev-vdW-DF2 single point of a molecule in the DFT code, with a search for lower electronic states (6 atoms): 35 s on 8 vCPUs (AMD EPYC).", "optB88-vdW single point of a molecule in the DFT code, with a search for lower electronic states (6 atoms): 36 s on 8 vCPUs (AMD EPYC).", "HSE06-D3(BJ) single point of a molecule in the DFT code, with a search for lower electronic states (6 atoms): 16 s on one H200.", "rev-vdW-DF2 single point, with a search for lower electronic states, 2 runs (104 to 110 atoms): 41 to 223 s each on 16 vCPUs (AMD EPYC, Intel Xeon).", "optB88-vdW single point, with a search for lower electronic states, 2 runs (104 to 110 atoms): 102 to 113 s each on 16 vCPUs (Intel Xeon).", "HSE06-D3(BJ) single point, with a search for lower electronic states, 2 runs (104 to 110 atoms): 184 to 548 s each on 16 vCPUs (AMD EPYC, Intel Xeon).", "rev-vdW-DF2 single points on 5 structures in the DFT code, with a search for lower electronic states (110 atoms): 1,093 s on 16 vCPUs (Intel Xeon).", "optB88-vdW single points on 5 structures in the DFT code, with a search for lower electronic states (110 atoms): 1,687 s on 16 vCPUs (Intel Xeon).", "HSE06-D3(BJ) single points on 5 structures in the DFT code, with a search for lower electronic states (110 atoms): 6,584 s on 16 vCPUs (Intel Xeon).", "rev-vdW-DF2 single points on 3 structures in the DFT code, with a search for lower electronic states (110 atoms): 364 s on 16 vCPUs (AMD EPYC).", "optB88-vdW single points on 3 structures in the DFT code, with a search for lower electronic states (110 atoms): 363 s on 16 vCPUs (AMD EPYC).", "HSE06-D3(BJ) single points on 3 structures in the DFT code, with a search for lower electronic states (110 atoms): 1,279 s on 16 vCPUs (AMD EPYC).", "r²SCAN+rVV10 force constants by finite differences in the DFT code, 5 runs (104 to 110 atoms): 154 to 2,754 s each on 16 vCPUs (AMD EPYC, Intel Xeon).", "r²SCAN+rVV10 force constants by finite differences in the DFT code (6 atoms): 446 s on 8 vCPUs (AMD EPYC).", "single points of a molecule or a capped cluster in HSE06-D3(BJ), ωB97M-V, r²SCAN+rVV10, in a triple-zeta basis, in the DFT code, 5 runs (6 to 14 atoms): 7 to 116 s each on 8 vCPUs (AMD EPYC).", "CCSD(T) of a molecule or a capped cluster in a triple-zeta basis, with MP2 in a quadruple-zeta one, in the DFT code (8 atoms): 78 s on 8 vCPUs (Intel Xeon).", "CCSD(T) of a molecule or a capped cluster in a triple-zeta basis, with MP2 in a quadruple-zeta one, in the DFT code (6 atoms): 642 s on 16 vCPUs (AMD EPYC).", "CCSD(T) of a molecule or a capped cluster in a triple-zeta basis, with MP2 in a quadruple-zeta one, in the DFT code, 3 runs (14 atoms): 2,018 to 2,477 s each on 32 vCPUs (AMD EPYC, Intel Xeon)."]}